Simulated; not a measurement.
{"material": "amorphous SiO₂/largely crystalline HfO₂ with an oxide layer of 75% Tb and 25% Y", "family": "dipole layers between amorphous silica and largely crystalline hafnia", "design": {"dopant": "Tb", "codopant": "Y", "share": 25}, "added_cations_1e14_per_cm2": {"Tb": 5.44, "Y": 1.81}, "method": "Learned potentials made this structure. NEP89 quenched the two films, and PET-MAD relaxed them, and then, with every mass set to 25 u, melted the middle of the stack at 5000 K, held it at 3200 K for 4.5 ps, cooled it to 1400 K in 9 ps and then to 100 K, and relaxed it. r²SCAN in our DFT code at 500 eV (PAW, Γ point, dipole correction) then relaxed it for up to 12 steps, towards 0.12 eV/Å. Atoms tagged 0 stayed where the potentials put them, and those tagged 2 moved as one body. The undoped stacks' and crystalline oxides' values were calculated beforehand in our DFT code, with the same PAW files. A threshold shift is the vacuum step of a blank, which is the same stack with a layer of HfO₂, less this stack's. The learned potential is poor for open 4f shells, so it melted Y in place of Tb, and only the DFT relaxation tells the two apart. There Tb is trivalent, with its 4f electrons held in the core, so their levels are left out of the gap.", "check_against_measurements": "This method missed its check: for six elements, differences between mean shifts were 0.32 V off, where 0.25 was allowed and predicting no change gives 0.44. That supports a large change's direction, and not its size. The other quantities are unchecked. No measured shift was compared for Tb. Measured with Y alone, in other stacks: −0.14 V for 0.1 nm of its oxide, and −0.22 V for 0.7 nm (Zheng et al., IEEE Transactions on Electron Devices, 2022).", "limits": "There is no silicon channel, gate metal or fixed charge, and the layer was put at the interface by hand. The potentials have no explicit long-range electrostatics. PET-MAD's energies favour large dipoles more than r²SCAN's do, so it probably exaggerates differences between layers. The slab's free faces can set its gap. The melt's height is fixed by an assumed volume for each oxide, which the added thickness mostly repeats.", "note": "This is one small glass. Its step scatters from glass to glass by 0.6 to 1.2 V, depending on the layer, so only the mean of many is a prediction. A state's shares are as our DFT code divides it among the atoms, and another division would give other shares.", "caution": "Some of these results are doubtful; see the notes after them.", "zero_of_the_shifts": "The blank only adds HfO₂ to HfO₂, which should shift nothing, yet its vacuum step lies 0.26 ± 0.05 V from that of the stack with no layer, for an unknown cause. So the zero of these shifts is unsure by about that much, and those from the blank were mostly more negative than the measured ones.", "threshold_shift_of_all_cells_V": {"mean": -0.45, "standard_error": 0.07, "cells": 126, "mean_from_the_stack_with_no_layer": -0.193}, "r2SCAN": {"vacuum_step_hafnia_less_silica_eV": -2.549, "slab_gap_eV": 3.249, "highest_filled_state_shares": {"Si": 0.04, "O": 0.94, "Hf": 0.0, "Tb": 0.01, "Y": 0.0}, "lowest_empty_state_shares": {"Si": 0.0, "O": 0.4, "Hf": 0.6, "Tb": 0.0, "Y": 0.0}, "threshold_shift_V": 0.457, "largest_force_left_eV_per_angstrom": 0.429, "dopants": {"Tb": {"effective_coordination_number": 5.13, "oxygen_bond_angstrom": 2.268, "share_of_its_oxygens_on_Si": 0.42, "share_of_its_oxygens_on_Hf": 0.58}, "Y": {"effective_coordination_number": 5.77, "oxygen_bond_angstrom": 2.323, "share_of_its_oxygens_on_Si": 0.33, "share_of_its_oxygens_on_Hf": 0.67}}, "Si_O_Si_bridges": 42, "oxygens_on_one_Si": 12, "O_O_bonds": 0}, "structure_from_the_learned_potentials": {"cell_angstrom": [10.5, 10.5, 29.0], "elements": "Si O Si Si Si O O O O Si O O Si O O O O O Si O O Si O O Si Si O Si O Si O O O O Si O O Si O Si O O O Si Si O Si Si Si O Si O O O Si O O O O O O O O Si O O O O O Si O O O Hf Hf Hf Hf Hf Hf O Hf O Hf O O O O O Hf Hf O O O O Hf O O O Hf O O O O O Hf O O O O Hf Hf Hf Hf O O O O O O O O Hf O Hf O O O Hf O O O O Hf O O O O Hf O Hf O O Hf O O Tb O Tb O Tb Tb O Y O Tb O Tb O O Y O O O O", "tags": "11110110001110111110001100100110001001000111100100111100011001000011011112122121111121212221122221111212121121221211221111211221112211222222122211111111111111111111", "positions_angstrom": [[10.229, 9.676, 13.513], [10.151, 10.141, 11.956], [6.203, 7.161, 11.687], [2.039, 6.629, 9.122], [8.864, 7.868, 6.299], [0.563, 4.303, 12.516], [1.033, 5.537, 8.488], [5.533, 2.681, 6.636], [7.373, 4.471, 5.996], [2.384, 2.802, 8.852], [3.245, 9.551, 12.367], [9.734, 4.316, 10.232], [4.354, 5.014, 12.985], [10.433, 10.126, 8.527], [4.845, 10.137, 10.41], [8.947, 1.117, 9.83], [8.398, 9.137, 10.209], [3.22, 1.592, 9.554], [8.14, 7.749, 9.431], [9.747, 3.645, 5.348], [7.304, 3.575, 8.44], [9.928, 2.061, 5.728], [4.888, 6.289, 12.072], [1.144, 8.864, 13.806], [4.35, 5.27, 8.756], [6.373, 3.944, 7.147], [1.871, 6.056, 10.701], [0.784, 9.171, 7.515], [3.167, 4.187, 8.637], [3.642, 6.92, 15.366], [2.212, 6.761, 16.186], [6.188, 0.344, 5.618], [8.029, 0.079, 7.463], [1.421, 7.861, 8.201], [1.718, 4.473, 11.354], [2.064, 2.247, 7.389], [4.922, 0.519, 7.97], [6.478, 3.505, 9.88], [10.311, 8.581, 6.378], [8.949, 4.845, 6.129], [3.718, 6.763, 8.836], [3.637, 8.266, 14.503], [7.445, 6.685, 12.614], [10.023, 5.321, 9.067], [4.685, 0.945, 9.498], [1.906, 10.106, 6.832], [2.13, 1.106, 6.255], [8.799, 0.001, 11.041], [5.07, 1.144, 6.47], [5.334, 5.141, 7.488], [4.797, 9.952, 12.025], [5.833, 8.66, 12.33], [7.782, 0.565, 12.097], [9.356, 6.709, 9.747], [7.746, 10.481, 5.857], [3.649, 1.097, 5.672], [9.071, 6.394, 5.624], [5.33, 4.676, 9.928], [5.535, 4.061, 13.46], [9.815, 1.931, 7.357], [0.899, 1.515, 5.257], [5.765, 2.045, 10.012], [9.45, 4.824, 7.686], [9.256, 0.728, 8.296], [8.181, 7.773, 7.784], [7.981, 8.925, 5.418], [3.154, 4.291, 12.144], [7.316, 3.623, 11.224], [8.751, 1.072, 5.14], [2.69, 9.405, 13.868], [6.725, 7.206, 10.117], [1.548, 3.292, 10.193], [1.868, 1.13, 20.212], [7.112, 9.206, 23.431], [5.283, 7.288, 18.26], [8.862, 6.622, 22.332], [5.359, 1.37, 22.329], [5.085, 2.357, 17.945], [5.359, 6.62, 22.333], [7.09, 6.339, 18.149], [7.219, 4.904, 19.65], [0.083, 0.91, 17.928], [8.642, 0.332, 16.188], [9.023, 9.223, 19.672], [1.858, 0.001, 23.8], [8.793, 6.484, 20.135], [0.114, 5.214, 21.853], [1.774, 6.198, 20.127], [0.111, 9.209, 23.432], [1.859, 6.62, 22.336], [0.107, 10.463, 21.848], [0.453, 3.908, 18.391], [7.896, 3.998, 17.915], [3.608, 10.458, 21.845], [0.111, 3.957, 23.434], [7.111, 2.484, 22.042], [1.858, 2.807, 23.857], [5.423, 6.275, 20.126], [8.557, 7.758, 18.364], [2.68, 0.182, 14.84], [7.576, 1.046, 17.987], [8.862, 8.058, 23.859], [9.244, 8.471, 13.96], [5.359, 10.499, 23.802], [7.276, 10.481, 19.648], [0.111, 7.739, 22.041], [7.195, 10.242, 15.144], [8.984, 3.897, 20.093], [8.858, 10.5, 23.806], [3.432, 10.388, 19.703], [8.861, 1.371, 22.331], [3.611, 9.207, 23.43], [0.18, 10.443, 19.726], [1.86, 8.06, 23.86], [5.334, 0.789, 19.963], [6.695, 8.824, 18.655], [7.112, 10.457, 21.846], [3.609, 7.733, 22.044], [3.556, 0.788, 17.834], [8.964, 1.239, 20.158], [3.44, 3.422, 18.05], [9.258, 2.621, 18.388], [0.11, 2.491, 22.039], [1.933, 0.622, 16.6], [1.537, 9.194, 17.099], [7.111, 7.733, 22.042], [8.857, 5.249, 23.803], [2.022, 7.677, 18.31], [9.077, 8.898, 16.811], [1.651, 9.074, 19.802], [5.36, 2.807, 23.856], [3.606, 5.206, 21.85], [10.462, 5.33, 19.723], [5.671, 3.59, 19.487], [7.108, 5.207, 21.848], [3.609, 2.484, 22.042], [5.358, 5.248, 23.806], [3.609, 3.955, 23.433], [8.862, 2.808, 23.859], [1.857, 1.372, 22.328], [3.51, 6.198, 18.189], [5.36, 8.058, 23.856], [7.11, 3.955, 23.431], [1.86, 5.25, 23.812], [5.123, 0.73, 12.881], [6.636, 2.211, 12.882], [3.662, 5.612, 14.399], [10.472, 2.982, 14.415], [3.901, 8.668, 18.794], [3.737, 4.758, 19.744], [7.165, 8.132, 14.463], [8.421, 3.542, 13.786], [10.299, 7.102, 15.552], [1.568, 2.478, 15.884], [7.539, 4.286, 15.751], [8.178, 6.482, 15.562], [8.852, 4.929, 12.035], [9.054, 2.408, 16.241], [10.104, 0.43, 14.6], [1.912, 4.42, 16.716], [0.165, 4.926, 15.461], [0.014, 6.811, 18.102], [5.045, 7.109, 16.213], [5.819, 3.011, 16.34]]}, "structure_after_r2SCAN": {"cell_angstrom": [10.5, 10.5, 29.0], "elements": "Si O Si Si Si O O O O Si O O Si O O O O O Si O O Si O O Si Si O Si O Si O O O O Si O O Si O Si O O O Si Si O Si Si Si O Si O O O Si O O O O O O O O Si O O O O O Si O O O Hf Hf Hf Hf Hf Hf O Hf O Hf O O O O O Hf Hf O O O O Hf O O O Hf O O O O O Hf O O O O Hf Hf Hf Hf O O O O O O O O Hf O Hf O O O Hf O O O O Hf O O O O Hf O Hf O O Hf O O Tb O Tb O Tb Tb O Y O Tb O Tb O O Y O O O O", "tags": "11110110001110111110001100100110001001000111100100111100011001000011011112122121111121212221122221111212121121221211221111211221112211222222122211111111111111111111", "positions_angstrom": [[10.394, 9.744, 13.189], [10.335, 10.18, 11.642], [6.233, 7.188, 11.706], [2.055, 6.649, 9.082], [8.864, 7.868, 6.299], [0.574, 4.498, 12.395], [1.058, 5.53, 8.477], [5.533, 2.681, 6.636], [7.373, 4.471, 5.996], [2.384, 2.802, 8.852], [3.303, 9.735, 12.136], [9.755, 4.246, 10.154], [4.414, 5.002, 12.897], [10.433, 10.126, 8.527], [5.0, 10.161, 10.331], [8.882, 1.151, 9.794], [8.407, 9.127, 10.184], [3.201, 1.575, 9.564], [8.163, 7.734, 9.42], [9.747, 3.645, 5.348], [7.304, 3.575, 8.44], [9.928, 2.061, 5.728], [4.905, 6.33, 12.062], [1.28, 8.867, 13.576], [4.35, 5.27, 8.756], [6.373, 3.944, 7.147], [1.9, 6.138, 10.667], [0.784, 9.171, 7.515], [3.167, 4.187, 8.637], [3.945, 7.072, 15.107], [2.549, 7.205, 15.986], [6.188, 0.344, 5.618], [8.029, 0.079, 7.463], [1.421, 7.861, 8.201], [1.748, 4.57, 11.275], [2.064, 2.247, 7.389], [4.922, 0.519, 7.97], [6.489, 3.507, 9.898], [10.311, 8.581, 6.378], [8.949, 4.845, 6.129], [3.718, 6.763, 8.836], [3.842, 8.214, 14.008], [7.438, 6.715, 12.692], [10.051, 5.301, 9.043], [4.687, 0.976, 9.47], [1.906, 10.106, 6.832], [2.13, 1.106, 6.255], [8.837, 0.01, 10.968], [5.07, 1.144, 6.47], [5.334, 5.141, 7.488], [4.917, 10.019, 11.93], [5.913, 8.713, 12.282], [7.909, 0.474, 12.153], [9.366, 6.672, 9.764], [7.746, 10.481, 5.857], [3.649, 1.097, 5.672], [9.071, 6.394, 5.624], [5.341, 4.698, 9.938], [5.535, 3.981, 13.3], [9.815, 1.931, 7.357], [0.899, 1.515, 5.257], [5.728, 2.091, 9.946], [9.45, 4.824, 7.686], [9.256, 0.728, 8.296], [8.181, 7.773, 7.784], [7.981, 8.925, 5.418], [3.134, 4.358, 12.137], [7.329, 3.563, 11.251], [8.751, 1.072, 5.14], [2.828, 9.404, 13.623], [6.784, 7.163, 10.154], [1.576, 3.325, 10.202], [2.318, 1.087, 19.684], [7.554, 9.147, 22.953], [5.691, 7.188, 17.859], [9.304, 6.563, 21.854], [5.801, 1.311, 21.852], [5.702, 2.265, 17.465], [5.802, 6.56, 21.855], [7.401, 6.099, 17.648], [7.589, 4.829, 19.272], [0.459, 1.027, 17.478], [9.012, 0.484, 15.856], [9.486, 9.146, 19.071], [2.3, -0.058, 23.323], [9.127, 6.451, 19.604], [0.557, 5.154, 21.375], [2.22, 6.158, 19.679], [0.553, 9.15, 22.954], [2.302, 6.561, 21.859], [0.549, 10.404, 21.37], [0.919, 3.955, 17.98], [8.123, 3.714, 17.671], [4.05, 10.399, 21.368], [0.553, 3.897, 22.956], [7.553, 2.424, 21.564], [2.3, 2.748, 23.379], [5.81, 6.178, 19.686], [8.921, 7.632, 17.677], [2.845, 0.023, 14.767], [7.844, 1.015, 17.6], [9.304, 7.998, 23.381], [9.411, 8.532, 13.61], [5.802, 10.44, 23.324], [7.762, 10.347, 19.197], [0.553, 7.68, 21.564], [7.442, 10.474, 14.914], [9.452, 3.918, 19.706], [9.3, 10.44, 23.328], [3.881, 10.324, 19.256], [9.304, 1.312, 21.854], [4.053, 9.147, 22.952], [0.702, 10.258, 19.162], [2.302, 8.001, 23.382], [5.799, 0.656, 19.574], [7.13, 8.675, 18.153], [7.554, 10.397, 21.368], [4.052, 7.673, 21.566], [4.184, 0.773, 17.414], [9.421, 1.153, 19.688], [4.003, 3.346, 17.432], [9.759, 2.622, 18.1], [0.552, 2.432, 21.561], [2.382, 0.867, 16.45], [1.933, 9.594, 17.492], [7.553, 7.674, 21.565], [9.299, 5.19, 23.326], [2.471, 7.649, 18.139], [9.542, 9.099, 16.383], [2.179, 8.926, 19.736], [5.802, 2.748, 23.378], [4.048, 5.147, 21.372], [10.855, 5.369, 19.269], [6.031, 3.479, 19.138], [7.55, 5.148, 21.37], [4.051, 2.424, 21.565], [5.8, 5.189, 23.328], [4.051, 3.896, 22.956], [9.304, 2.748, 23.381], [2.3, 1.313, 21.85], [3.915, 6.076, 17.697], [5.803, 7.999, 23.379], [7.552, 3.896, 22.954], [2.302, 5.191, 23.335], [5.205, 0.757, 12.849], [6.799, 2.137, 13.17], [3.794, 5.581, 14.418], [10.76, 3.07, 14.12], [4.346, 8.566, 18.412], [4.118, 4.578, 19.26], [7.388, 8.337, 14.352], [8.649, 3.678, 13.689], [10.793, 7.239, 15.092], [1.982, 2.581, 15.498], [7.959, 4.426, 15.618], [8.696, 6.79, 15.68], [8.839, 4.985, 11.892], [9.48, 2.54, 15.962], [10.337, 0.546, 14.195], [2.454, 4.53, 16.234], [0.611, 5.089, 15.135], [0.456, 6.879, 17.712], [5.433, 7.302, 15.775], [6.374, 2.864, 15.769]]}, "notes_on_the_results": {"known_limit": "Where our DFT code holds a lanthanide's 4f shell in the core, it uses pslibrary's PAW files with an added f projector. That projector was set by agreement with VASP, so a repeat in VASP isn't wholly independent. "}, "run_times": ["melt and quench of 2 cells with the learned potential PET-MAD, 64 runs (164 atoms): 2,499 to 4,549 s each on 4 vCPUs (AMD EPYC, Intel Xeon).", "r²SCAN relaxation in our DFT code, 127 runs (164 atoms): 147 to 1,082 s each on 16 vCPUs (AMD EPYC, Intel Xeon).", "HSE06 single point in our DFT code, 4 runs (164 atoms): 562 to 1,181 s each on 16 vCPUs (AMD EPYC, Intel Xeon)."]}